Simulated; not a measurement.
{"series": "Ions by the loss of X from MoX4, in the gas", "what_changes": "the ligand X", "about": "These values are gathered from the members' own records, and the series may have further members that aren't given here. A pair of members is compared in the methods that have both. The methods disagree on it if two put it in opposite orders, each by more than any stated margin, and it's otherwise too close to tell if one is within that margin. Signs are counted likewise. A percentage is null where the mean size is within the margin. Agreement between methods doesn't show that they're right.", "quantities": [{"quantity": "the threshold at 0 K of dissociative attachment, with the electron on what is lost, in eV", "methods_and_checks": ["A threshold is the least energy that an electron has to bring for the parts at rest, with no barrier or resonance calculated, and a negative one means that the step gives out energy. Single points in PySCF, in a triple-zeta basis with diffuse functions (quadruple zeta for CCSD(T)), on ωB97X-D3(BJ) structures, with a shared spin–orbit shift and, unless the value is vertical, zero-point energy. A member may never have been made. Each ion has the lowest form that any start reached. Other isomers weren't searched for, and may lie lower. Thresholds of attachment aren't checked against measurements."], "members": [{"member": "e⁻ + MoH4 → MoH3 + H⁻ (X = H)", "ωB97M-V": 1.69, "PBE0-D3(BJ)": 1.77, "r²SCAN-D4": 1.81, "B2GP-PLYP-D3(BJ)": 1.89, "CCSD(T)": 1.73}, {"member": "e⁻ + MoF4 → MoF3 + F⁻ (X = F)", "ωB97M-V": 1.15, "PBE0-D3(BJ)": 1.22, "r²SCAN-D4": 1.42, "B2GP-PLYP-D3(BJ)": 1.16, "CCSD(T)": 1.11}, {"member": "e⁻ + MoCl4 → MoCl3 + Cl⁻ (X = Cl)", "ωB97M-V": -0.28, "PBE0-D3(BJ)": -0.1, "r²SCAN-D4": 0.08, "B2GP-PLYP-D3(BJ)": -0.02, "CCSD(T)": -0.19}, {"member": "e⁻ + MoBr4 → MoBr3 + Br⁻ (X = Br)", "ωB97M-V": -0.58, "PBE0-D3(BJ)": -0.37, "r²SCAN-D4": -0.2, "B2GP-PLYP-D3(BJ)": -0.17, "CCSD(T)": -0.45}, {"member": "e⁻ + MoI4 → MoI3 + I⁻ (X = I)", "ωB97M-V": -0.9, "PBE0-D3(BJ)": -0.63, "r²SCAN-D4": -0.53, "B2GP-PLYP-D3(BJ)": -0.26, "CCSD(T)": -0.7}, {"member": "e⁻ + Mo(NH2)4 → Mo(NH2)3 + NH2⁻ (X = NH2, amido)", "ωB97M-V": 2.34, "PBE0-D3(BJ)": 2.3, "r²SCAN-D4": 2.28, "B2GP-PLYP-D3(BJ)": 2.4, "CCSD(T)": 2.28}, {"member": "e⁻ + Mo(NMe2)4 → Mo(NMe2)3 + NMe2⁻ (X = NMe2, dimethylamido)", "ωB97M-V": 2.5, "PBE0-D3(BJ)": 2.38, "r²SCAN-D4": 2.33, "B2GP-PLYP-D3(BJ)": 2.69}, {"member": "e⁻ + Mo(OH)4 → Mo(OH)3 + OH⁻ (X = OH, hydroxo)", "ωB97M-V": 1.87, "PBE0-D3(BJ)": 1.94, "r²SCAN-D4": 2.06, "B2GP-PLYP-D3(BJ)": 1.88, "CCSD(T)": 1.8}, {"member": "e⁻ + Mo(OMe)4 → Mo(OMe)3 + OCH3⁻ (X = OMe, methoxo)", "note": "The methods disagree on the spin of Mo(OMe)4: the triplet is lower in PBE0-D3(BJ) and r²SCAN-D4, by up to 0.09 eV. The relaxed Mo(OMe)4 is taken as the singlet in every method.", "ωB97M-V": 1.68, "PBE0-D3(BJ)": 1.55, "r²SCAN-D4": 1.73, "B2GP-PLYP-D3(BJ)": 1.82}], "agreement": {"margin": 0.05, "all methods": {"on_each_member's_sign": {"agree": 8, "disagree": 1}, "on_each_pair's_order": {"agree": 33, "disagree": 0, "too_close_to_tell": 3}}, "PBE0-D3(BJ) against ωB97M-V": {"on_each_member's_sign": {"agree": 9, "disagree": 0}, "on_each_pair's_order": {"agree": 35, "disagree": 0, "too_close_to_tell": 1}, "mean_difference": 0.0656, "mean_absolute_difference_as_percent_of_the_mean_size": 9.0, "mean_absolute_difference_in_changes_between_members_as_percent_of_their_mean_size": 11.2}, "r²SCAN-D4 against ωB97M-V": {"on_each_member's_sign": {"agree": 8, "disagree": 1}, "on_each_pair's_order": {"agree": 34, "disagree": 0, "too_close_to_tell": 2}, "mean_difference": 0.168, "mean_absolute_difference_as_percent_of_the_mean_size": 15.2, "mean_absolute_difference_in_changes_between_members_as_percent_of_their_mean_size": 15.7}, "B2GP-PLYP-D3(BJ) against ωB97M-V": {"on_each_member's_sign": {"agree": 8, "disagree": 0, "too_close_to_tell": 1}, "on_each_pair's_order": {"agree": 34, "disagree": 0, "too_close_to_tell": 2}, "mean_difference": 0.213, "mean_absolute_difference_as_percent_of_the_mean_size": 14.8, "mean_absolute_difference_in_changes_between_members_as_percent_of_their_mean_size": 15.4}, "CCSD(T) against ωB97M-V": {"on_each_member's_sign": {"agree": 7, "disagree": 0}, "on_each_pair's_order": {"agree": 21, "disagree": 0}, "mean_difference": 0.0414, "mean_absolute_difference_as_percent_of_the_mean_size": 7.2, "mean_absolute_difference_in_changes_between_members_as_percent_of_their_mean_size": 8.0}}}, {"quantity": "the threshold at 0 K of dissociative ionisation, in eV", "methods_and_checks": ["A threshold is the least energy that an electron has to bring for the parts at rest, with no barrier or resonance calculated, and a negative one means that the step gives out energy. Single points in PySCF, in a triple-zeta basis with diffuse functions (quadruple zeta for CCSD(T)), on ωB97X-D3(BJ) structures, with a shared spin–orbit shift and, unless the value is vertical, zero-point energy. A member may never have been made. Each ion has the lowest form that any start reached. Other isomers weren't searched for, and may lie lower. The check that follows covers only the members that are marked as within it. On 16 measured thresholds of dissociative ionisation (of halomethanes, three hydrides and three carbonyls), ωB97M-V is off by a mean of 0.25 eV (2.1%), which passes the limit of 3% that was set beforehand, as do its trends."], "members": [{"member": "e⁻ + MoH4 → MoH3⁺ (rearranged) + H + 2 e⁻ (X = H)", "note": "MoH3⁺ has 1 new H–H contact at a bonding distance (0.78 Å). So this value isn't comparable with an intact ion's.", "ωB97M-V": 9.95, "PBE0-D3(BJ)": 9.89, "r²SCAN-D4": 10.22, "B2GP-PLYP-D3(BJ)": 9.85, "CCSD(T)": 9.93}, {"member": "e⁻ + MoF4 → MoF3⁺ + F + 2 e⁻ (X = F)", "ωB97M-V": 14.03, "PBE0-D3(BJ)": 13.97, "r²SCAN-D4": 14.02, "B2GP-PLYP-D3(BJ)": 14.01, "CCSD(T)": 14.01}, {"member": "e⁻ + MoCl4 → MoCl3⁺ + Cl + 2 e⁻ (X = Cl)", "ωB97M-V": 12.41, "PBE0-D3(BJ)": 12.4, "r²SCAN-D4": 12.43, "B2GP-PLYP-D3(BJ)": 12.34, "CCSD(T)": 12.32}, {"member": "e⁻ + MoBr4 → MoBr3⁺ + Br + 2 e⁻ (X = Br)", "ωB97M-V": 11.48, "PBE0-D3(BJ)": 11.53, "r²SCAN-D4": 11.56, "B2GP-PLYP-D3(BJ)": 11.51, "CCSD(T)": 11.45}, {"member": "e⁻ + MoI4 → MoI3⁺ + I + 2 e⁻ (X = I)", "note": "The spin–orbit shift, which is only rough for a transition metal's ions, is 0.34 eV for this value.", "ωB97M-V": 10.51, "PBE0-D3(BJ)": 10.56, "r²SCAN-D4": 10.52, "B2GP-PLYP-D3(BJ)": 10.58, "CCSD(T)": 10.39}, {"member": "e⁻ + Mo(NH2)4 → Mo(NH2)3⁺ + NH2 + 2 e⁻ (X = NH2, amido)", "ωB97M-V": 9.75, "PBE0-D3(BJ)": 9.51, "r²SCAN-D4": 9.31, "B2GP-PLYP-D3(BJ)": 9.66, "CCSD(T)": 9.73}, {"member": "e⁻ + Mo(NMe2)4 → Mo(NMe2)3⁺ + NMe2 + 2 e⁻ (X = NMe2, dimethylamido)", "note": "The singlet of Mo(NMe2)3⁺ lies too close to its triplet to be sure of its spin.", "ωB97M-V": 8.72, "PBE0-D3(BJ)": 8.43, "r²SCAN-D4": 8.2, "B2GP-PLYP-D3(BJ)": 8.64}, {"member": "e⁻ + Mo(OH)4 → Mo(OH)3⁺ + OH + 2 e⁻ (X = OH, hydroxo)", "note": "The singlet of Mo(OH)3⁺ lies too close to its triplet to be sure of its spin.", "ωB97M-V": 11.09, "PBE0-D3(BJ)": 11.02, "r²SCAN-D4": 11.04, "B2GP-PLYP-D3(BJ)": 11.04, "CCSD(T)": 11.11}, {"member": "e⁻ + Mo(OMe)4 → Mo(OMe)3⁺ + OCH3 + 2 e⁻ (X = OMe, methoxo)", "note": "The methods disagree on the spin of Mo(OMe)4: the triplet is lower in PBE0-D3(BJ) and r²SCAN-D4, by up to 0.09 eV. The relaxed Mo(OMe)4 is taken as the singlet in every method. The methods disagree on the spin of Mo(OMe)3⁺: the triplet is lower in PBE0-D3(BJ) and r²SCAN-D4, by up to 0.05 eV. The relaxed Mo(OMe)3⁺ is taken as the singlet in every method.", "ωB97M-V": 9.56, "PBE0-D3(BJ)": 9.52, "r²SCAN-D4": 9.59, "B2GP-PLYP-D3(BJ)": 9.5}], "agreement": {"margin": 0.05, "all methods": {"on_each_member's_sign": {"agree": 9, "disagree": 0}, "on_each_pair's_order": {"agree": 35, "disagree": 1}}, "PBE0-D3(BJ) against ωB97M-V": {"on_each_member's_sign": {"agree": 9, "disagree": 0}, "on_each_pair's_order": {"agree": 35, "disagree": 0, "too_close_to_tell": 1}, "mean_difference": -0.0744, "mean_absolute_difference_as_percent_of_the_mean_size": 0.9, "mean_absolute_difference_in_changes_between_members_as_percent_of_their_mean_size": 6.9}, "r²SCAN-D4 against ωB97M-V": {"on_each_member's_sign": {"agree": 9, "disagree": 0}, "on_each_pair's_order": {"agree": 35, "disagree": 1}, "mean_difference": -0.0678, "mean_absolute_difference_as_percent_of_the_mean_size": 1.5, "mean_absolute_difference_in_changes_between_members_as_percent_of_their_mean_size": 14.3}, "B2GP-PLYP-D3(BJ) against ωB97M-V": {"on_each_member's_sign": {"agree": 9, "disagree": 0}, "on_each_pair's_order": {"agree": 36, "disagree": 0}, "mean_difference": -0.0411, "mean_absolute_difference_as_percent_of_the_mean_size": 0.6, "mean_absolute_difference_in_changes_between_members_as_percent_of_their_mean_size": 3.4}, "CCSD(T) against ωB97M-V": {"on_each_member's_sign": {"agree": 7, "disagree": 0}, "on_each_pair's_order": {"agree": 21, "disagree": 0}, "mean_difference": -0.04, "mean_absolute_difference_as_percent_of_the_mean_size": 0.4, "mean_absolute_difference_in_changes_between_members_as_percent_of_their_mean_size": 3.0}}}, {"quantity": "the threshold at 0 K of dissociative attachment, with the electron on what remains, in eV", "methods_and_checks": ["A threshold is the least energy that an electron has to bring for the parts at rest, with no barrier or resonance calculated, and a negative one means that the step gives out energy. Single points in PySCF, in a triple-zeta basis with diffuse functions (quadruple zeta for CCSD(T)), on ωB97X-D3(BJ) structures, with a shared spin–orbit shift and, unless the value is vertical, zero-point energy. A member may never have been made. Each ion has the lowest form that any start reached. Other isomers weren't searched for, and may lie lower. Thresholds of attachment aren't checked against measurements."], "members": [{"member": "e⁻ + MoH4 → MoH3⁻ + H (X = H)", "ωB97M-V": 1.3, "PBE0-D3(BJ)": 1.24, "r²SCAN-D4": 1.42, "B2GP-PLYP-D3(BJ)": 1.33, "CCSD(T)": 1.24}, {"member": "e⁻ + MoF4 → MoF3⁻ + F (X = F)", "note": "The triplet of MoF3⁻ lies too close to its quintet to be sure of its spin.", "ωB97M-V": 3.3, "PBE0-D3(BJ)": 3.24, "r²SCAN-D4": 3.53, "B2GP-PLYP-D3(BJ)": 3.29, "CCSD(T)": 3.18}, {"member": "e⁻ + MoCl4 → MoCl3⁻ + Cl (X = Cl)", "ωB97M-V": 0.78, "PBE0-D3(BJ)": 1.03, "r²SCAN-D4": 1.35, "B2GP-PLYP-D3(BJ)": 1.09, "CCSD(T)": 0.85}, {"member": "e⁻ + MoBr4 → MoBr3⁻ + Br (X = Br)", "note": "CCSD(T) is unsure, since its triples move it by 0.67 eV for this value.", "ωB97M-V": -0.14, "PBE0-D3(BJ)": 0.26, "r²SCAN-D4": 0.59, "B2GP-PLYP-D3(BJ)": 0.48, "CCSD(T)": 0.07}, {"member": "e⁻ + MoI4 → MoI3⁻ + I (X = I)", "note": "ωB97M-V is 0.40 eV from CCSD(T) for this value, so the main value is unsure. CCSD(T) is unsure, since its triples move it by 0.76 eV for this value.", "ωB97M-V": -1.13, "PBE0-D3(BJ)": -0.6, "r²SCAN-D4": -0.34, "B2GP-PLYP-D3(BJ)": -0.15, "CCSD(T)": -0.74}, {"member": "e⁻ + Mo(NH2)4 → Mo(NH2)3⁻ + NH2 (X = NH2, amido)", "note": "In the reference determinant of CCSD(T), Mo(NH2)3⁻ is a mixture of spins (⟨S²⟩ is 2.49, against 2.00 for a pure triplet), which makes CCSD(T) and B2GP-PLYP-D3(BJ) less sure.", "ωB97M-V": 2.73, "PBE0-D3(BJ)": 2.66, "r²SCAN-D4": 2.56, "B2GP-PLYP-D3(BJ)": 2.89, "CCSD(T)": 2.62}, {"member": "e⁻ + Mo(NMe2)4 → Mo(NMe2)3⁻ + NMe2 (X = NMe2, dimethylamido)", "note": "In the reference determinant of B2GP-PLYP-D3(BJ), Mo(NMe2)3⁻ is a mixture of spins (⟨S²⟩ is 2.89, against 2.00 for a pure triplet), which makes B2GP-PLYP-D3(BJ) less sure. In B2GP-PLYP-D3(BJ), Mo(NMe2)3⁻ slid away from the electronic state that it started in.", "ωB97M-V": 2.72, "PBE0-D3(BJ)": 2.64, "r²SCAN-D4": 2.53, "B2GP-PLYP-D3(BJ)": 3.23}, {"member": "e⁻ + Mo(OH)4 → Mo(OH)3⁻ + OH (X = OH, hydroxo)", "note": "In the reference determinant of CCSD(T), Mo(OH)3⁻ is a mixture of spins (⟨S²⟩ is 2.20, against 2.00 for a pure triplet), which makes CCSD(T) and B2GP-PLYP-D3(BJ) less sure.", "ωB97M-V": 2.85, "PBE0-D3(BJ)": 2.86, "r²SCAN-D4": 2.95, "B2GP-PLYP-D3(BJ)": 2.94, "CCSD(T)": 2.73}, {"member": "e⁻ + Mo(OMe)4 → Mo(OMe)3⁻ + OCH3 (X = OMe, methoxo)", "note": "The methods disagree on the spin of Mo(OMe)4: the triplet is lower in PBE0-D3(BJ) and r²SCAN-D4, by up to 0.09 eV. The relaxed Mo(OMe)4 is taken as the singlet in every method.", "ωB97M-V": 2.72, "PBE0-D3(BJ)": 2.64, "r²SCAN-D4": 2.79, "B2GP-PLYP-D3(BJ)": 2.93}], "agreement": {"margin": 0.05, "all methods": {"on_each_member's_sign": {"agree": 8, "disagree": 1}, "on_each_pair's_order": {"agree": 30, "disagree": 2, "too_close_to_tell": 4}}, "PBE0-D3(BJ) against ωB97M-V": {"on_each_member's_sign": {"agree": 8, "disagree": 1}, "on_each_pair's_order": {"agree": 33, "disagree": 0, "too_close_to_tell": 3}, "mean_difference": 0.0933, "mean_absolute_difference_as_percent_of_the_mean_size": 8.7, "mean_absolute_difference_in_changes_between_members_as_percent_of_their_mean_size": 14.3}, "r²SCAN-D4 against ωB97M-V": {"on_each_member's_sign": {"agree": 8, "disagree": 1}, "on_each_pair's_order": {"agree": 33, "disagree": 0, "too_close_to_tell": 3}, "mean_difference": 0.25, "mean_absolute_difference_as_percent_of_the_mean_size": 16.8, "mean_absolute_difference_in_changes_between_members_as_percent_of_their_mean_size": 24.2}, "B2GP-PLYP-D3(BJ) against ωB97M-V": {"on_each_member's_sign": {"agree": 8, "disagree": 1}, "on_each_pair's_order": {"agree": 30, "disagree": 1, "too_close_to_tell": 5}, "mean_difference": 0.322, "mean_absolute_difference_as_percent_of_the_mean_size": 16.5, "mean_absolute_difference_in_changes_between_members_as_percent_of_their_mean_size": 21.0}, "CCSD(T) against ωB97M-V": {"on_each_member's_sign": {"agree": 6, "disagree": 1}, "on_each_pair's_order": {"agree": 21, "disagree": 0}, "mean_difference": 0.0371, "mean_absolute_difference_as_percent_of_the_mean_size": 8.8, "mean_absolute_difference_in_changes_between_members_as_percent_of_their_mean_size": 11.2}}}]}